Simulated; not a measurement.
{"formula": "SrLaPt2In4", "space_group": "Amm2", "property": "electric field gradients and quadrupole couplings", "method": {"name": "r²SCAN", "program": "dft", "known_error": "These runs use's own PAW data, which differ from the ground state's."}, "notes": ["The gradients are for atoms at rest. Vzz is the tensor's principal value of largest size. A coupling is the size of eQVzz/h, for the isotope's tabulated quadrupole moment Q (Stone, IAEA, INDC(NDS)-0833, 2021). A site's number counts its element's sites in the structure's order.", "Spin–orbit coupling is left out, which can move the gradients at and beside Pt and In. In our tests it moved some heavy elements' by next to nothing, and Bi's in Bi₂Se₃ by over half."], "caution": "Some of these results are doubtful; see the notes after them.", "values": {"sites": {"Sr": {"Vzz_1e21_V_per_m2": 6.45, "asymmetry": 0.82, "isotope": "87Sr", "quadrupole_coupling_size_MHz": 47.6, "highest_NQR_line_MHz": 7.48}, "La": {"Vzz_1e21_V_per_m2": 14.3, "asymmetry": 0.53, "isotope": "139La", "quadrupole_coupling_size_MHz": 71.3, "highest_NQR_line_MHz": 14.8}, "Pt1": {"Vzz_1e21_V_per_m2": 11.6, "asymmetry": 0.75, "Vzz_axis": "along c (towards a neighbouring Sr)"}, "Pt2": {"Vzz_1e21_V_per_m2": -10.0, "asymmetry": 0.44, "Vzz_axis": "along b"}, "In1": {"Vzz_1e21_V_per_m2": 10.3, "asymmetry": 0.28, "isotope": "115In", "quadrupole_coupling_size_MHz": 192, "highest_NQR_line_MHz": 31.8}, "In2": {"Vzz_1e21_V_per_m2": 7.63, "asymmetry": 0.21, "isotope": "115In", "quadrupole_coupling_size_MHz": 142, "highest_NQR_line_MHz": 23.6}}}, "structure": {"cell": {"a": 7.796, "b": 4.534, "c": 10.926}, "sites": [["Sr", "2a", 0, 0, 0], ["La", "2b", 0.5, 0, 0.1326], ["Pt", "2a", 0, 0, 0.282], ["Pt", "2b", 0.5, 0, 0.8509], ["In", "4c", 0.1967, 0, 0.7146], ["In", "4c", 0.3024, 0, 0.4193]], "relaxed_in": "r²SCAN", "starting_structure": "a calculated one from the Open Quantum Materials Database"}, "ground_state": {"method": "r²SCAN", "program": "dft", "energy_above_hull_meV_per_atom": 11, "magnetic_order": "none"}, "notes_on_the_results": {"notes": ["By Löwdin's projections in the DFT code, Pt1's d orbitals hold 9.09 electrons, and dxy + dx²−y² − (dxz + dyz)/2 − dz² is −0.06, with z along the axis of Vzz; Pt2's d orbitals hold 9.03 electrons, and dxy + dx²−y² − (dxz + dyz)/2 − dz² is −0.03, with z along the axis of Vzz. These counts move charge from anions to cations, so they compare only between sites with like neighbours, and to about 0.03 electron. A positive imbalance makes Vzz more positive, but uneven p orbitals, which aren't counted, often outweigh it.", "The gradient at Pt1 and Pt2 is what is left of large parts that cancel.", "At Sr, La, In1 and In2, a coarser mesh of k-points may change the gradient by up to a quarter, or by 0.04 × 10²¹ V/m² where it is small.", "We haven't compared a gradient at Pt1 and Pt2 with measurement, so the known error doesn't cover it.", "Where the asymmetry is near 1, Vzz's sign and axis say little."]}, "run_times": {"this_property": ["r²SCAN single point with electric field gradients (8 atoms, 2,160 k-points): 91 s on 4 vCPUs (Intel Xeon).", "r²SCAN single point with electric field gradients on a coarser k-mesh as a check (8 atoms, 960 k-points): 1.8 min on 4 vCPUs (Intel Xeon).", "r²SCAN single point (8 atoms, 540 k-points): 56 s on 4 vCPUs (AMD EPYC).", "Together these used 17 vCPU-minutes."]}}